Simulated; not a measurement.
{"formula": "FeNi", "space_group": "P-6m2", "property": "relaxed structure and formation energy", "method": {"name": "r²SCAN", "program": "dft", "known_error": "On magnetic metals in our tests, it missed measured formation enthalpies by 0.08 eV per atom and volumes by 2% on average. Its competing phases and elements may have used any of our builds. Put on one zero, their energies agreed within 0.13 meV per atom in nine of ten, but about one magnetic run in fifty ended in another state."}, "notes": ["A learned potential took the relaxation's first steps, and DFT finished it. No distortion of lower symmetry was looked for, except any that an order of spins or orbitals brings, so the crystal may be unstable against one.", "The hull is built from a list of measured and predicted phases of these elements, in the same method. Most of those were relaxed by a learned potential and then loosely by DFT, which in a few left the potential's cell as it was.", "In our tests the cohesive energies of 22 transition metals missed by 0.4 eV per atom on average, and a compound carries its elements' errors in proportion.", "The states at the Fermi level are averaged over about 0.1 eV.", "The formation energy is relative to ferromagnetic bcc Fe and ferromagnetic fcc Ni.", "r²SCAN puts the magnetic metals Cr, Fe and Co too low in energy beside many of their compounds, so one that has been made can seem unstable, most of all where that element is among its competing phases. In our tests, the formation energies of CoSb, Co₂P, Zr₂Co, HfCo₂, FeGe, FeSi and Cr₃Si lay about 0.1 to 0.2 eV per atom above measured ones, but those of Pt's alloys with Cr or Fe (CrPt₃, FePt, FePt₃ and Fe₃Pt) lay about as far below.", "r²SCAN can give a metal moments that are too large, or that the real one lacks, and can choose the wrong order."], "values": {"formation_energy_eV_per_atom": 0.017, "energy_above_hull_meV_per_atom": 122, "cohesive_energy_eV_per_atom": 4.64, "band_gap_eV": 0.0, "states_at_fermi_level_per_eV_per_atom": 0.65, "unenhanced_sommerfeld_coefficient_mJ_per_K2_per_mol_of_atoms": 1.52, "density_g_per_cm3": 8.55, "volume_Å3_per_atom": 11.12, "magnetic_order": "ferromagnetic", "kind_of_order_is_decided_in_this_method": true, "net_moment_μB_per_formula_unit": 3.41, "dimensions_of_bonding": 3, "is_polar": false, "nearest_neighbours_Å": {"Fe–Fe": 2.5, "Ni–Ni": 2.5}, "neighbours": {"Fe": "6 Fe at 2.50 Å and 6 Ni at 2.52 Å [anticuboctahedron]", "Ni": "6 Ni at 2.50 Å and 6 Fe at 2.52 Å [anticuboctahedron]"}, "lowest_mixture_of_other_formulas": [{"formula": "FeNi3", "space_group": "Pm-3m", "share_of_atoms": 0.609, "formation_energy_eV_per_atom": -0.13, "structure_is_from": "the Materials Project"}, {"formula": "Fe8Ni", "space_group": "I4/mmm", "share_of_atoms": 0.391, "formation_energy_eV_per_atom": -0.044, "structure_is_from": "Alexandria"}], "energy_above_that_mixture_meV_per_atom": 114}, "measured": ["Measured on FeNi (tetrataenite, P4/mmm): density 8.28 g/cm³.", "Measured on FeNi (alloy, Fm-3m): saturation moment per atom 1.64 μB (magnetic induction).", "Measured on Fe0.5Ni0.5 (alloy, Fm-3m): saturation moment per atom 1.69 μB (experimental value quoted from Swartzendruber et al.).", "Measured on Fe0.5Ni0.5 (alloy, Fm-3m): saturation moment per atom 1.65 μB (magnetisation).", "Measured on FeNi (P4/mmm): volume 11.49 Å³/atom (diffraction)."], "structure": {"cell": {"a": 2.496, "c": 4.124}, "sites": [["Fe", "1a", 0, 0, 0], ["Ni", "1d", "1/3", "2/3", 0.5]], "relaxed_in": "r²SCAN", "before_relaxation": {"source": "a calculated one from the Alexandria database", "space_group": "P-6m2", "cell": {"a": 2.519, "c": 4.124}, "sites": [["Fe", "1a", 0, 0, 0], ["Ni", "1d", "1/3", "2/3", 0.5]]}}, "notes_on_the_results": {"notes": ["The crystal lies 122 meV per atom above another structure of this formula, a measured one (COD 9010017) in space group P4/mmm. That structure has a formation energy of −0.105 eV per atom and 11.2 Å³ per atom, and is listed with 2 atoms in its primitive cell. On its own mesh of k-points, that structure's gap is zero in r²SCAN."]}, "run_times": {"relaxation_and_ground_state": ["The learned potential PET-OMat, first guess at the structure, which DFT may not use (2 atoms): 7 s on 4 vCPUs (AMD EPYC).", "r²SCAN single point, 9 runs: from 8 s (2 atoms, 4,332 k-points, light settings) to 55 s (8 atoms, 1,083 k-points, spin-polarised, light settings) on 4 vCPUs (Intel Xeon), summing to 3.2 min.", "r²SCAN single point, 5 runs (8 atoms, spin-polarised): from 12 s to 25 s (both of those: 1,200 k-points, light settings) on 16 vCPUs, summing to 89 s.", "r²SCAN relaxation, 2 runs (spin-polarised, 5 steps): 20 s (4 atoms, 1,125 k-points) and 24 s (2 atoms, 4,800 k-points) on 4 vCPUs (Intel Xeon).", "r²SCAN relaxation, 4 runs (spin-polarised): from 12 s (4 atoms, 840 k-points, 7 steps) to 21 s (8 atoms, 420 k-points, 7 steps) on 16 vCPUs (Intel Xeon), summing to 67 s.", "r²SCAN single point with band energies (2 atoms, 10,816 k-points, bands at 638 k-points, spin-polarised): 38 s on 4 vCPUs (Intel Xeon).", "Together these used 60 vCPU-minutes."]}}